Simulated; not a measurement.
{"formula": "Cs3PdF6", "space_group": "P4/mnc", "property": "Bader charges", "method": {"name": "r²SCAN, with Bader's analysis of the density", "program": "our DFT code", "known_error": "In our tests on over 100 crystals, our DFT code's and VASP's mean charges of an element differed by 0.01 e in the median, and by about 0.3 e at most, in perchlorates, where our DFT code's match a calculation with all the electrons."}, "notes": ["Sites are numbered by element in the order of the structure's list, and are given only where an element's atoms differ by 0.05 e or more.", "A Bader charge is not an oxidation state: in a salt it's usually smaller, and in an alloy it also counts how the atoms share the space.", "Our own script averages the atoms' charges, and gives any maximum of the density on a bond between two like atoms of a non-metal or metalloid to those atoms.", "The remaining notes are on the crystal's structure and ground state.", "r²SCAN can choose the wrong magnetic order, or give one to a crystal that really has none."], "caution": "The crystal's structure or ground state is in some doubt; see the notes after the results.", "values": {"mean_charges_e": {"Cs": 0.92, "Pd": 1.59, "F": -0.73}, "charges_of_unlike_sites_e": {"F1": -0.79, "F2": -0.7}, "mean_basin_volumes_Å3": {"Cs": 35.4, "Pd": 12.4, "F": 16.2}}, "structure": {"cell": {"a": 6.526, "c": 10.14}, "sites": [["Cs", "2a", 0, 0, 0], ["Cs", "4d", 0, 0.5, 0.25], ["Pd", "2b", 0, 0, 0.5], ["F", "4e", 0, 0, 0.2821], ["F", "8h", 0.2265, 0.3744, 0]], "relaxed_in": "r²SCAN", "starting_structure": "a calculated one from the Alexandria database"}, "ground_state": {"method": "r²SCAN", "program": "our DFT code", "energy_above_hull_meV_per_atom": 21, "magnetic_order": "antiferromagnetic"}, "notes_on_the_results": {"notes": ["The remaining notes are on the crystal's structure and ground state.", "Learned potentials relaxed some other structures of this formula and put them higher, and DFT didn't calculate them, so one may still be lower.", "Without a U, the gap in r²SCAN of a compound with moments on an open d shell can be several times too narrow."]}, "run_times": {"this_property": ["Our DFT code, r²SCAN single point with Bader charges (40 atoms, 50 k-points, spin-polarised): 72 s on 16 vCPUs (Intel Xeon)."]}}